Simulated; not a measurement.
{"material": "amorphous Al₀.₉Si₀.₁O₁.₅₅ on Ge", "family": "amorphous insulators on silicon, germanium and other cubic channels", "design": {"channel": "Ge", "host": "Al", "guest": "Si", "share": 0.1, "nitrogen": 0}, "what": "one periodic stack of amorphous Al₀.₉Si₀.₁O₁.₅₅ and Ge(001), with two interfaces", "formula": "Al54Ge88O109Si6", "method": "A stack is periodic, with two abrupt interfaces on Ge(001), and has no native oxide, interlayer, hydrogen or fixed charge. The insulator has just enough extra anions to take the electrons of the faces' cut bonds. The insulator was melted and quenched between the faces by the learned potential PET-MAD, with every mass set to 25 u, under restraints that keep the channel whole, its back bonds free of anions, the anions apart and the film unpolarised. Then r²SCAN relaxed it for up to about eight steps at one k-point, with the channel's inner planes held, and lined up the two sides by the potentials at their atoms. The insulator's edges are medians over 6 cells of the glass alone, which PET-MAD quenched and r²SCAN relaxed. They are from PBE0 with 1/ε∞ of exact exchange, in one snapshot of PET-MAD's zero-point and 300 K vibrations. The channel's edges are HSE06's at r²SCAN's lattice, with the valence edge raised as spin–orbit coupling raises r²SCAN's. The code is our DFT code, but for the channel's lattice and spin–orbit shift and the glass's ε∞, which are VASP's.", "check_against_measurements": {"summary": "This method failed its check, against internal photoemission from one group on 12 channels and photoemission from seven groups on silicon. Between channels, a change in the insulator's conduction edge over the channel's valence edge was 0.68 eV off (root mean square), where 0.5 was allowed and predicting no change gives 0.70. A change of insulator was 0.69 eV off for electrons, against 0.64, and 0.87 for holes, against 0.92. Without silica, both were about twice as far off as predicting no change. Against internal photoemission, the conduction edges of insulators other than silica lay 0.5 eV too low on silicon, on average, and 0.5 eV too high on germanium. Barriers for holes were 0.7 eV too high on average, and Al₂O₃'s and HfO₂'s on silicon 0.9 to 2.3 eV too high. Nine of the alloy channels weren't compared, SiGe among them. The channel's gap, which the barrier for electrons subtracts, is unchecked, as are the density, the permittivity and the bonds.", "properties": {}}, "caveats": ["The potential feels no long-range field, and it sets where the ions near the interface end up, and so the interface's dipole. Melting eight pairs again in r²SCAN moved their mean barriers by up to 0.7 eV, and the standard errors leave that out.", "A stack has a gap if r²SCAN gives it over 0.3 eV at its one k-point. The others are averaged in, and the mean is unsound if they are the majority.", "By our own rule, a cell is partly crystallised if its cations' strongest Bragg peak is over half a perfect crystal's. Glassy ones have 0.15 to 0.4 of it, and some lie between.", "The hybrid's gaps of these glasses can miss those of real films by about 2 eV either way. Silica's is 9.9 eV against a measured 8.9 (Afanas'ev and Stesmans, 2000)."], "against_photoemission": "This very pair wasn't compared. In the check's Al₂O₃ on Ge, the insulator's conduction edge over the channel's valence edge is 0.58 eV above one group's measured value, and the barrier for holes is 0.48 eV above what follows from that group's gap of the insulator. This design may miss by another amount.", "this_stack": {"electron_barrier_ev": 3.217, "hole_barrier_ev": 3.664, "r2scan_gap_at_one_k_point_ev": 0.737}, "mean_of_all_stacks": {"electron_barrier_ev": 2.883, "hole_barrier_ev": 3.999, "percent_with_a_gap": 90.0}, "partly_crystallised": false, "strongest_bragg_peak_of_the_cations": 0.171, "mean_atom_of_the_channel_faces": {"bonds_to_insulator_anions": 2.0, "bonds_to_insulator_cations": 0.062, "bonds_along_the_face": 0.0, "share_with_under_four_bonds": 0.0}, "largest_force_left_ev_angstrom": 0.363, "quench_ps": 13.8, "structure_from_learned_potential": {"lattice_angstrom": [[11.361, 0.0, 0.0], [0.0, 11.361, 0.0], [0.0, 0.0, 32.177]], "sites_fractional": [["Ge", 0.9911, 0.0158, 0.4467], ["Ge", 0.2636, 0.2601, 0.4473], ["Ge", 0.9828, 0.4854, 0.4421], ["Ge", 0.2901, 0.7765, 0.4518], ["Ge", 0.4863, 0.0022, 0.4491], ["Ge", 0.7502, 0.2753, 0.4365], ["Ge", 0.4859, 0.4994, 0.4303], ["Ge", 0.7587, 0.734, 0.4373], ["Ge", 0.1259, 0.3731, 0.401], ["Ge", 0.3737, 0.1232, 0.3998], ["Ge", 0.1267, 0.8771, 0.4073], ["Ge", 0.3699, 0.6462, 0.3957], ["Ge", 0.6221, 0.3806, 0.3902], ["Ge", 0.8733, 0.131, 0.3978], ["Ge", 0.6326, 0.8869, 0.404], ["Ge", 0.8852, 0.6225, 0.3927], ["Ge", 0.0018, 0.2526, 0.3543], ["Ge", 0.2455, 0.9974, 0.3567], ["Ge", 0.0112, 0.7568, 0.3552], ["Ge", 0.2489, 0.5036, 0.3553], ["Ge", 0.4961, 0.2462, 0.3528], ["Ge", 0.7507, 0.0031, 0.3549], ["Ge", 0.509, 0.7611, 0.3549], ["Ge", 0.7533, 0.5037, 0.3504], ["Ge", 0.125, 0.125, 0.3089], ["Ge", 0.375, 0.375, 0.3089], ["Ge", 0.125, 0.625, 0.3089], ["Ge", 0.375, 0.875, 0.3089], ["Ge", 0.625, 0.125, 0.3089], ["Ge", 0.875, 0.375, 0.3089], ["Ge", 0.625, 0.625, 0.3089], ["Ge", 0.875, 0.875, 0.3089], ["Ge", 0.0, 0.0, 0.2648], ["Ge", 0.25, 0.25, 0.2648], ["Ge", 0.0, 0.5, 0.2648], ["Ge", 0.25, 0.75, 0.2648], ["Ge", 0.5, 0.0, 0.2648], ["Ge", 0.75, 0.25, 0.2648], ["Ge", 0.5, 0.5, 0.2648], ["Ge", 0.75, 0.75, 0.2648], ["Ge", 0.125, 0.375, 0.2207], ["Ge", 0.375, 0.125, 0.2207], ["Ge", 0.125, 0.875, 0.2207], ["Ge", 0.375, 0.625, 0.2207], ["Ge", 0.625, 0.375, 0.2207], ["Ge", 0.875, 0.125, 0.2207], ["Ge", 0.625, 0.875, 0.2207], ["Ge", 0.875, 0.625, 0.2207], ["Ge", 0.0, 0.25, 0.1765], ["Ge", 0.25, 0.0, 0.1765], ["Ge", 0.0, 0.75, 0.1765], ["Ge", 0.25, 0.5, 0.1765], ["Ge", 0.5, 0.25, 0.1765], ["Ge", 0.75, 0.0, 0.1765], ["Ge", 0.5, 0.75, 0.1765], ["Ge", 0.75, 0.5, 0.1765], ["Ge", 0.125, 0.125, 0.1324], ["Ge", 0.375, 0.375, 0.1324], ["Ge", 0.125, 0.625, 0.1324], ["Ge", 0.375, 0.875, 0.1324], ["Ge", 0.625, 0.125, 0.1324], ["Ge", 0.875, 0.375, 0.1324], ["Ge", 0.625, 0.625, 0.1324], ["Ge", 0.875, 0.875, 0.1324], ["Ge", 0.9996, 0.0032, 0.0863], ["Ge", 0.2465, 0.2599, 0.0851], ["Ge", 0.005, 0.4982, 0.0893], ["Ge", 0.2505, 0.7518, 0.0875], ["Ge", 0.4968, 0.0045, 0.0875], ["Ge", 0.7489, 0.2521, 0.0901], ["Ge", 0.4937, 0.5007, 0.0885], ["Ge", 0.7456, 0.7575, 0.0891], ["Ge", 0.1287, 0.3961, 0.0371], ["Ge", 0.3848, 0.1433, 0.0441], ["Ge", 0.131, 0.8808, 0.0437], ["Ge", 0.3695, 0.6218, 0.042], ["Ge", 0.6252, 0.3787, 0.0483], ["Ge", 0.8741, 0.139, 0.0433], ["Ge", 0.6186, 0.8762, 0.0427], ["Ge", 0.881, 0.6323, 0.0524], ["Ge", 0.9556, 0.307, 0.0021], ["Ge", 0.2545, 0.0203, 0.0049], ["Ge", 0.0026, 0.7451, 0.0059], ["Ge", 0.2231, 0.555, 0.9873], ["Ge", 0.5228, 0.2575, 0.9977], ["Ge", 0.7224, 0.0297, 0.0033], ["Ge", 0.5288, 0.7106, 0.0013], ["Ge", 0.7508, 0.5148, 0.0114], ["Al", 0.4086, 0.8791, 0.5869], ["Al", 0.2059, 0.7153, 0.8325], ["Al", 0.3673, 0.9353, 0.8169], ["O", 0.143, 0.6624, 0.7833], ["O", 0.5486, 0.2034, 0.9007], ["Si", 0.9977, 0.8685, 0.8575], ["Al", 0.1112, 0.098, 0.6919], ["O", 0.2568, 0.039, 0.702], ["O", 0.6385, 0.703, 0.5295], ["O", 0.3631, 0.3921, 0.4489], ["O", 0.482, 0.7076, 0.948], ["O", 0.577, 0.3721, 0.7715], ["O", 0.5123, 0.6887, 0.7573], ["Al", 0.8953, 0.9264, 0.5329], ["Al", 0.2918, 0.9732, 0.908], ["O", 0.6131, 0.0772, 0.6412], ["Al", 0.6575, 0.7882, 0.5741], ["Al", 0.6438, 0.2797, 0.8099], ["Si", 0.8211, 0.6995, 0.8245], ["Al", 0.143, 0.249, 0.6048], ["Al", 0.3182, 0.1842, 0.5539], ["O", 0.0024, 0.3594, 0.6865], ["O", 0.7991, 0.8297, 0.5564], ["Al", 0.05, 0.8527, 0.6613], ["O", 0.281, 0.8591, 0.5591], ["O", 0.8511, 0.3106, 0.5452], ["Al", 0.8187, 0.1873, 0.5713], ["O", 0.2829, 0.6849, 0.4946], ["O", 0.7745, 0.2135, 0.9245], ["O", 0.4999, 0.2097, 0.8169], ["Al", 0.0652, 0.5062, 0.6806], ["O", 0.7572, 0.5254, 0.5145], ["O", 0.0293, 0.3452, 0.6024], ["Al", 0.4704, 0.7581, 0.7125], ["Al", 0.618, 0.6581, 0.9205], ["O", 0.1014, 0.9295, 0.7628], ["Si", 0.361, 0.0869, 0.7349], ["O", 0.1537, 0.6788, 0.5729], ["O", 0.7055, 0.7885, 0.909], ["Al", 0.0707, 0.0714, 0.7837], ["O", 0.321, 0.8148, 0.7166], ["O", 0.8382, 0.1903, 0.6273], ["O", 0.6859, 0.7508, 0.8214], ["O", 0.888, 0.4021, 0.8971], ["Al", 0.1756, 0.3438, 0.8157], ["Si", 0.8134, 0.1448, 0.7571], ["Al", 0.294, 0.9103, 0.6735], ["O", 0.1875, 0.4022, 0.8649], ["O", 0.9738, 0.5611, 0.7225], ["Al", 0.9624, 0.9059, 0.736], ["O", 0.6111, 0.1292, 0.9794], ["O", 0.0828, 0.1019, 0.4799], ["O", 0.719, 0.1555, 0.7943], ["O", 0.4739, 0.3158, 0.5431], ["O", 0.053, 0.9154, 0.5424], ["Al", 0.7509, 0.8155, 0.6846], ["O", 0.6147, 0.0049, 0.8792], ["Al", 0.0101, 0.3112, 0.7386], ["Al", 0.868, 0.4199, 0.5114], ["Al", 0.3723, 0.6936, 0.9029], ["O", 0.7869, 0.9291, 0.6521], ["Al", 0.0872, 0.1207, 0.8639], ["O", 0.7616, 0.1126, 0.7118], ["O", 0.8201, 0.6068, 0.8615], ["O", 0.4511, 0.4836, 0.7261], ["Al", 0.6262, 0.584, 0.4968], ["O", 0.6512, 0.6719, 0.6122], ["O", 0.5129, 0.5492, 0.8095], ["O", 0.5635, 0.9079, 0.5788], ["O", 0.9895, 0.5714, 0.6402], ["Al", 0.0621, 0.0723, 0.5333], ["O", 0.848, 0.4133, 0.9855], ["Al", 0.5336, 0.7101, 0.8117], ["O", 0.9975, 0.257, 0.9499], ["Al", 0.5603, 0.3657, 0.9037], ["O", 0.3718, 0.0283, 0.8634], ["Al", 0.4346, 0.3017, 0.7743], ["Al", 0.3843, 0.4065, 0.5053], ["O", 0.4201, 0.9187, 0.6423], ["O", 0.6696, 0.2757, 0.4824], ["O", 0.2983, 0.8248, 0.895], ["O", 0.8919, 0.8232, 0.8276], ["O", 0.8829, 0.9583, 0.4795], ["O", 0.4208, 0.7117, 0.5849], ["Al", 0.8281, 0.632, 0.7298], ["O", 0.4228, 0.4199, 0.8828], ["O", 0.4432, 0.6603, 0.6717], ["O", 0.1865, 0.8873, 0.6366], ["O", 0.7942, 0.4328, 0.6355], ["O", 0.3251, 0.3862, 0.8002], ["Al", 0.5025, 0.1128, 0.8599], ["O", 0.9408, 0.9079, 0.9007], ["O", 0.5032, 0.5001, 0.4874], ["O", 0.8386, 0.8073, 0.7314], ["Al", 0.188, 0.799, 0.7516], ["O", 0.3327, 0.9829, 0.9599], ["O", 0.3135, 0.6197, 0.8543], ["Si", 0.5592, 0.5227, 0.7575], ["O", 0.8478, 0.7287, 0.482], ["O", 0.1674, 0.1422, 0.5623], ["Al", 0.8129, 0.5806, 0.6292], ["Al", 0.6152, 0.8499, 0.8647], ["Al", 0.5655, 0.0625, 0.589], ["O", 0.1312, 0.1642, 0.647], ["O", 0.6467, 0.5082, 0.9108], ["O", 0.8757, 0.2727, 0.7578], ["O", 0.477, 0.0263, 0.7171], ["O", 0.5957, 0.8391, 0.693], ["O", 0.0883, 0.762, 0.8612], ["O", 0.0022, 0.984, 0.6877], ["Al", 0.1403, 0.8429, 0.5818], ["O", 0.7505, 0.9899, 0.9504], ["Al", 0.37, 0.5204, 0.6814], ["O", 0.0048, 0.7991, 0.6132], ["Al", 0.5034, 0.6321, 0.6222], ["Al", 0.3865, 0.4909, 0.8355], ["O", 0.2774, 0.8197, 0.8014], ["O", 0.9607, 0.1888, 0.8763], ["Si", 0.8967, 0.2679, 0.9097], ["O", 0.9143, 0.0405, 0.7676], ["Al", 0.0176, 0.6502, 0.5962], ["O", 0.3307, 0.041, 0.7806], ["Al", 0.806, 0.675, 0.5308], ["O", 0.1354, 0.1899, 0.8176], ["O", 0.9973, 0.5014, 0.496], ["O", 0.4183, 0.081, 0.5744], ["Al", 0.1504, 0.1995, 0.9472], ["Al", 0.7701, 0.0808, 0.6592], ["O", 0.6925, 0.5599, 0.7452], ["O", 0.2427, 0.3178, 0.946], ["O", 0.6712, 0.3626, 0.855], ["O", 0.6601, 0.6257, 0.9821], ["O", 0.5157, 0.3596, 0.9584], ["O", 0.4417, 0.4844, 0.6283], ["O", 0.369, 0.2271, 0.7346], ["O", 0.3907, 0.8891, 0.4677], ["Al", 0.913, 0.337, 0.6376], ["O", 0.7906, 0.6665, 0.6755], ["O", 0.3383, 0.5054, 0.5467], ["Al", 0.8282, 0.863, 0.9322], ["O", 0.9106, 0.0753, 0.552], ["O", 0.1422, 0.1232, 0.9937], ["O", 0.1052, 0.6549, 0.978], ["O", 0.2188, 0.5123, 0.6824], ["O", 0.8651, 0.3737, 0.4553], ["O", 0.0584, 0.9892, 0.8376], ["O", 0.2925, 0.2952, 0.594], ["O", 0.0753, 0.4116, 0.7784], ["O", 0.8876, 0.8016, 0.9765], ["O", 0.664, 0.1502, 0.5605], ["O", 0.5046, 0.866, 0.822], ["O", 0.5219, 0.7072, 0.875], ["Al", 0.5414, 0.9748, 0.6731], ["Al", 0.58, 0.2101, 0.5181], ["Al", 0.2786, 0.4169, 0.9078], ["O", 0.6383, 0.6302, 0.445], ["Al", 0.0285, 0.5642, 0.7729], ["Al", 0.297, 0.6728, 0.549], ["O", 0.5103, 0.092, 0.4926], ["O", 0.8849, 0.6278, 0.7861], ["O", 0.0895, 0.1744, 0.7391], ["O", 0.2906, 0.2654, 0.5038], ["Al", 0.7671, 0.4718, 0.8772], ["O", 0.1768, 0.0914, 0.9071], ["Al", 0.6641, 0.1082, 0.922], ["O", 0.0779, 0.7823, 0.709], ["O", 0.287, 0.56, 0.9352], ["O", 0.8759, 0.62, 0.5764], ["Al", 0.3914, 0.4067, 0.5853]]}, "structure_after_r2scan": {"lattice_angstrom": [[11.361, 0.0, 0.0], [0.0, 11.361, 0.0], [0.0, 0.0, 32.177]], "sites_fractional": [["Ge", 0.9927, 0.0056, 0.4406], ["Ge", 0.269, 0.2537, 0.4432], ["Ge", 0.9822, 0.4745, 0.443], ["Ge", 0.2898, 0.7657, 0.449], ["Ge", 0.4848, 0.9922, 0.4456], ["Ge", 0.7494, 0.2667, 0.435], ["Ge", 0.4872, 0.4931, 0.4304], ["Ge", 0.764, 0.7381, 0.443], ["Ge", 0.1262, 0.3691, 0.4008], ["Ge", 0.3759, 0.1162, 0.3972], ["Ge", 0.1284, 0.87, 0.4048], ["Ge", 0.375, 0.6401, 0.3947], ["Ge", 0.6253, 0.3786, 0.3903], ["Ge", 0.8737, 0.1275, 0.3958], ["Ge", 0.6385, 0.8826, 0.4046], ["Ge", 0.8846, 0.6213, 0.3969], ["Ge", 0.001, 0.2521, 0.3532], ["Ge", 0.2445, 0.9945, 0.3547], ["Ge", 0.0077, 0.7515, 0.3547], ["Ge", 0.2494, 0.5012, 0.3546], ["Ge", 0.4965, 0.2464, 0.352], ["Ge", 0.7496, 0.0006, 0.3536], ["Ge", 0.5115, 0.7598, 0.3545], ["Ge", 0.7549, 0.5054, 0.3511], ["Ge", 0.125, 0.125, 0.3089], ["Ge", 0.375, 0.375, 0.3089], ["Ge", 0.125, 0.625, 0.3089], ["Ge", 0.375, 0.875, 0.3089], ["Ge", 0.625, 0.125, 0.3089], ["Ge", 0.875, 0.375, 0.3089], ["Ge", 0.625, 0.625, 0.3089], ["Ge", 0.875, 0.875, 0.3089], ["Ge", 0.0, 0.0, 0.2648], ["Ge", 0.25, 0.25, 0.2648], ["Ge", 0.0, 0.5, 0.2648], ["Ge", 0.25, 0.75, 0.2648], ["Ge", 0.5, 0.0, 0.2648], ["Ge", 0.75, 0.25, 0.2648], ["Ge", 0.5, 0.5, 0.2648], ["Ge", 0.75, 0.75, 0.2648], ["Ge", 0.125, 0.375, 0.2207], ["Ge", 0.375, 0.125, 0.2207], ["Ge", 0.125, 0.875, 0.2207], ["Ge", 0.375, 0.625, 0.2207], ["Ge", 0.625, 0.375, 0.2207], ["Ge", 0.875, 0.125, 0.2207], ["Ge", 0.625, 0.875, 0.2207], ["Ge", 0.875, 0.625, 0.2207], ["Ge", 0.0, 0.25, 0.1765], ["Ge", 0.25, 0.0, 0.1765], ["Ge", 0.0, 0.75, 0.1765], ["Ge", 0.25, 0.5, 0.1765], ["Ge", 0.5, 0.25, 0.1765], ["Ge", 0.75, 0.0, 0.1765], ["Ge", 0.5, 0.75, 0.1765], ["Ge", 0.75, 0.5, 0.1765], ["Ge", 0.125, 0.125, 0.1324], ["Ge", 0.375, 0.375, 0.1324], ["Ge", 0.125, 0.625, 0.1324], ["Ge", 0.375, 0.875, 0.1324], ["Ge", 0.625, 0.125, 0.1324], ["Ge", 0.875, 0.375, 0.1324], ["Ge", 0.625, 0.625, 0.1324], ["Ge", 0.875, 0.875, 0.1324], ["Ge", 0.0004, 0.0008, 0.0858], ["Ge", 0.2481, 0.2555, 0.0847], ["Ge", 0.0065, 0.4949, 0.0887], ["Ge", 0.251, 0.7488, 0.0872], ["Ge", 0.4991, 0.9996, 0.087], ["Ge", 0.7505, 0.2483, 0.0895], ["Ge", 0.4952, 0.4965, 0.0882], ["Ge", 0.7479, 0.7528, 0.089], ["Ge", 0.1249, 0.3852, 0.035], ["Ge", 0.3807, 0.1319, 0.0428], ["Ge", 0.127, 0.8721, 0.0424], ["Ge", 0.368, 0.6145, 0.0411], ["Ge", 0.6222, 0.3695, 0.047], ["Ge", 0.8702, 0.13, 0.0412], ["Ge", 0.6183, 0.8653, 0.0412], ["Ge", 0.8782, 0.6243, 0.0509], ["Ge", 0.9508, 0.2958, 0.9993], ["Ge", 0.2503, 0.0092, 0.003], ["Ge", 0.0007, 0.734, 0.0039], ["Ge", 0.2211, 0.5434, 0.9866], ["Ge", 0.5205, 0.2423, 0.9973], ["Ge", 0.7197, 0.0166, 0.0012], ["Ge", 0.5262, 0.6982, 0.9989], ["Ge", 0.7494, 0.503, 0.01], ["Al", 0.4066, 0.8467, 0.5846], ["Al", 0.1931, 0.6859, 0.8288], ["Al", 0.3536, 0.9098, 0.813], ["O", 0.1331, 0.6288, 0.7805], ["O", 0.5347, 0.1784, 0.8992], ["Si", 0.9858, 0.8404, 0.8533], ["Al", 0.098, 0.0613, 0.6868], ["O", 0.247, 0.0141, 0.6963], ["O", 0.641, 0.6753, 0.5429], ["O", 0.3679, 0.3847, 0.447], ["O", 0.4758, 0.6874, 0.9462], ["O", 0.5756, 0.3462, 0.7685], ["O", 0.4946, 0.653, 0.7575], ["Al", 0.8911, 0.8859, 0.5221], ["Al", 0.2822, 0.9511, 0.9061], ["O", 0.6016, 0.0536, 0.6384], ["Al", 0.6672, 0.79, 0.583], ["Al", 0.6282, 0.2485, 0.8074], ["Si", 0.8088, 0.6721, 0.8203], ["Al", 0.138, 0.218, 0.6007], ["Al", 0.3094, 0.1664, 0.5485], ["O", 0.008, 0.3228, 0.6838], ["O", 0.8049, 0.8116, 0.5596], ["Al", 0.051, 0.8141, 0.6584], ["O", 0.2792, 0.8337, 0.5558], ["O", 0.8423, 0.2851, 0.541], ["Al", 0.8155, 0.1559, 0.5651], ["O", 0.2878, 0.6679, 0.4906], ["O", 0.7637, 0.1899, 0.9215], ["O", 0.4871, 0.1834, 0.8143], ["Al", 0.0683, 0.4702, 0.6803], ["O", 0.7589, 0.5148, 0.5119], ["O", 0.0242, 0.313, 0.597], ["Al", 0.46, 0.7315, 0.7135], ["Al", 0.6098, 0.6343, 0.9184], ["O", 0.0771, 0.8889, 0.7573], ["Si", 0.3482, 0.0633, 0.7309], ["O", 0.1504, 0.6537, 0.5677], ["O", 0.6962, 0.7655, 0.906], ["Al", 0.0615, 0.0341, 0.7797], ["O", 0.3171, 0.7958, 0.7158], ["O", 0.8382, 0.1443, 0.6214], ["O", 0.6737, 0.7252, 0.8183], ["O", 0.8775, 0.3761, 0.8926], ["Al", 0.1691, 0.3142, 0.8124], ["Si", 0.7997, 0.1138, 0.7513], ["Al", 0.2888, 0.8821, 0.6704], ["O", 0.183, 0.3807, 0.8605], ["O", 0.9665, 0.5262, 0.7192], ["Al", 0.9331, 0.8825, 0.7321], ["O", 0.6057, 0.1128, 0.9782], ["O", 0.0813, 0.0833, 0.4765], ["O", 0.7045, 0.1281, 0.7879], ["O", 0.4745, 0.3049, 0.5409], ["O", 0.0495, 0.886, 0.5363], ["Al", 0.7209, 0.7607, 0.6716], ["O", 0.6016, 0.9812, 0.8768], ["Al", 0.0042, 0.2748, 0.7357], ["Al", 0.865, 0.4032, 0.5112], ["Al", 0.3624, 0.6703, 0.9013], ["O", 0.7507, 0.8861, 0.6409], ["Al", 0.0761, 0.0924, 0.8601], ["O", 0.7577, 0.0668, 0.7057], ["O", 0.8076, 0.5783, 0.8569], ["O", 0.4416, 0.4435, 0.727], ["Al", 0.6236, 0.5803, 0.501], ["O", 0.6261, 0.6955, 0.6246], ["O", 0.5064, 0.5173, 0.8094], ["O", 0.5546, 0.8925, 0.5735], ["O", 0.0046, 0.5355, 0.6375], ["Al", 0.0549, 0.044, 0.5287], ["O", 0.8452, 0.4032, 0.9826], ["Al", 0.5201, 0.6799, 0.8117], ["O", 0.9857, 0.2373, 0.9473], ["Al", 0.5484, 0.3409, 0.9017], ["O", 0.3584, 0.0026, 0.86], ["Al", 0.4241, 0.2996, 0.7621], ["Al", 0.3876, 0.3941, 0.5036], ["O", 0.4165, 0.8885, 0.6396], ["O", 0.6629, 0.2632, 0.4793], ["O", 0.2882, 0.8017, 0.8959], ["O", 0.8814, 0.7951, 0.8227], ["O", 0.8803, 0.9365, 0.4689], ["O", 0.4118, 0.684, 0.5841], ["Al", 0.8213, 0.6034, 0.7255], ["O", 0.4112, 0.3955, 0.8813], ["O", 0.4323, 0.6286, 0.674], ["O", 0.1819, 0.8648, 0.6325], ["O", 0.8055, 0.3815, 0.6362], ["O", 0.3161, 0.3623, 0.796], ["Al", 0.4881, 0.0898, 0.8575], ["O", 0.9259, 0.8848, 0.8954], ["O", 0.5051, 0.4933, 0.4871], ["O", 0.8271, 0.7719, 0.7208], ["Al", 0.1772, 0.7669, 0.7473], ["O", 0.3269, 0.9724, 0.9574], ["O", 0.3054, 0.5967, 0.8513], ["Si", 0.5528, 0.4971, 0.7572], ["O", 0.8478, 0.7323, 0.491], ["O", 0.1622, 0.1161, 0.5573], ["Al", 0.8443, 0.5233, 0.6313], ["Al", 0.6032, 0.8262, 0.8621], ["Al", 0.5546, 0.0456, 0.586], ["O", 0.1019, 0.1315, 0.6415], ["O", 0.6369, 0.4834, 0.9082], ["O", 0.8639, 0.2401, 0.7496], ["O", 0.4669, 0.0078, 0.7132], ["O", 0.5839, 0.8122, 0.6955], ["O", 0.0768, 0.7345, 0.8582], ["O", 0.99, 0.9429, 0.6832], ["Al", 0.1359, 0.8185, 0.5776], ["O", 0.7399, 0.9686, 0.9484], ["Al", 0.3678, 0.4861, 0.6802], ["O", 0.0042, 0.7669, 0.6098], ["Al", 0.4926, 0.6164, 0.6238], ["Al", 0.3739, 0.4624, 0.8336], ["O", 0.2602, 0.7949, 0.7987], ["O", 0.9513, 0.1616, 0.874], ["Si", 0.8865, 0.2429, 0.9067], ["O", 0.8993, 0.011, 0.7648], ["Al", 0.0216, 0.6199, 0.5936], ["O", 0.3125, 0.0122, 0.7756], ["Al", 0.8015, 0.6559, 0.5374], ["O", 0.1242, 0.1612, 0.8137], ["O", 0.9963, 0.4852, 0.4972], ["O", 0.413, 0.073, 0.5698], ["Al", 0.1375, 0.1764, 0.9438], ["Al", 0.7592, 0.0402, 0.6523], ["O", 0.6819, 0.5388, 0.7419], ["O", 0.2294, 0.2946, 0.9426], ["O", 0.6592, 0.3332, 0.8525], ["O", 0.6564, 0.6107, 0.9795], ["O", 0.5076, 0.3383, 0.9564], ["O", 0.4396, 0.4614, 0.6268], ["O", 0.353, 0.2041, 0.7296], ["O", 0.3886, 0.8799, 0.4638], ["Al", 0.9215, 0.2834, 0.6357], ["O", 0.789, 0.6171, 0.6701], ["O", 0.3333, 0.4862, 0.5447], ["Al", 0.818, 0.8422, 0.9293], ["O", 0.9013, 0.044, 0.5421], ["O", 0.1323, 0.1046, 0.991], ["O", 0.1055, 0.6444, 0.9768], ["O", 0.2195, 0.4699, 0.682], ["O", 0.8654, 0.3622, 0.4544], ["O", 0.0493, 0.9604, 0.8332], ["O", 0.2838, 0.2743, 0.59], ["O", 0.0649, 0.3777, 0.7753], ["O", 0.8868, 0.7843, 0.9725], ["O", 0.6584, 0.1276, 0.5571], ["O", 0.4895, 0.8373, 0.8198], ["O", 0.5121, 0.681, 0.8731], ["Al", 0.5364, 0.9466, 0.6716], ["Al", 0.5767, 0.1956, 0.5162], ["Al", 0.267, 0.3956, 0.9058], ["O", 0.6368, 0.6476, 0.4524], ["Al", 0.0178, 0.5314, 0.77], ["Al", 0.294, 0.6512, 0.5455], ["O", 0.5049, 0.0833, 0.4885], ["O", 0.8754, 0.6012, 0.7819], ["O", 0.0777, 0.1346, 0.7349], ["O", 0.2905, 0.2531, 0.4997], ["Al", 0.7543, 0.4444, 0.8738], ["O", 0.1641, 0.0661, 0.904], ["Al", 0.6517, 0.0853, 0.92], ["O", 0.0967, 0.7336, 0.7006], ["O", 0.2803, 0.5392, 0.9335], ["O", 0.8746, 0.5838, 0.5788], ["Al", 0.3863, 0.3858, 0.5833]]}, "definitions": "The barrier for holes is the channel's valence edge less the insulator's, and that for electrons is the insulator's conduction edge less the channel's. By our own rule, the glass's valence edge passes over one filled level for every 20 anions, which in oxides usually puts it 0.2 to 0.7 eV under the highest, and with nitrogen can put it further. Its conduction edge passes over up to as many empty levels that are spread over fewer than ten atoms.", "run_times": ["r²SCAN and HSE06 on the channel's crystal in our DFT code (8 atoms): 44 s on 16 vCPUs (Intel Xeon).", "melt, quench and vibrations of the glass with PET-MAD, 6 runs (125 atoms): 2,697 to 4,099 s each on 4 vCPUs (AMD EPYC).", "r²SCAN relaxation of the glass in our DFT code, 6 runs (125 atoms): 99 to 333 s each on 16 vCPUs (AMD EPYC, Intel Xeon).", "levels of the glass in our DFT code, once with HSE06 and twice with dielectric-dependent PBE0, 6 runs (125 atoms): 133 to 356 s each on 16 vCPUs (AMD EPYC, Intel Xeon).", "melt and quench of the insulator on the channel with PET-MAD, 10 runs (257 atoms): 643 to 1,427 s each on 16 vCPUs (AMD EPYC, Intel Xeon).", "r²SCAN relaxation of the stack in our DFT code, 10 runs (257 atoms): 237 to 560 s each on 16 vCPUs (AMD EPYC, Intel Xeon)."]}